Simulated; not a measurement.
{"formula": "Pb2ZrTiO6", "space_group": "P4mm", "property": "Seebeck coefficient against doping and temperature", "of": {"carriers": "electrons"}, "method": {"name": "Boltzmann equation at a constant relaxation time, on HSE06's bands with spin–orbit coupling", "program": "The DFT code and BoltzTraP2 26.3.1", "known_error": "In our only tests with gaps over 1 eV in r²SCAN, on three oxides and TiCoSb, whose gaps reach 2.2 eV, it fell short of all 14 measured coefficients, typically by a third. Our tests had bands that were fitted to HSE06's levels at fewer k-points."}, "notes": ["Each mass is that of one parabolic band with as many electrons and the same conductivity or Seebeck coefficient.", "The values without an axis are for grains of all orientations side by side.", "While one sign of carrier conducts, the coefficient depends on how the relaxation time changes with energy, and not on its length. The second set of values has scattering in proportion to the density of states, which in doped crystals missed measurements by more, nearly always falling short, and sometimes had the wrong sign.", "Doping only moves the Fermi level in the static crystal's bands, which is crude at 10²¹ per cm³. Phonon drag and polarons are left out, and whether the crystal can be so doped or so heated isn't calculated.", "The remaining notes are on the crystal's structure and ground state.", "The gap in r²SCAN is typically 20 to 30% too narrow, by our tests.", "With spin–orbit coupling a gap in r²SCAN is usually too narrow, so it needn't be nearer the real one than the gap without."], "caution": "Some of these results are doubtful; see the notes after them.", "structure": {"cell": {"a": 5.646, "c": 4.324}, "sites": [["Pb", "2c", 0.5, 0, 0], ["Zr", "1a", 0, 0, 0.4384], ["Ti", "1b", 0.5, 0.5, 0.4486], ["O", "1a", 0, 0, 0.8948], ["O", "1b", 0.5, 0.5, 0.8516], ["O", "4d", 0.2584, 0.2584, 0.3537]], "relaxed_in": "r²SCAN", "starting_structure": "a calculated one from the Materials Project"}, "values": {"net_doping_per_cm3": [1e+18, 1e+19, 1e+20, 1e+21], "seebeck_coefficient_microvolt_per_K": {"300 K": [-364, -176, -51, null], "600 K": [-454, -260, -101, null], "900 K": [-518, -323, -156, -106]}, "seebeck_coefficient_with_scattering_by_density_of_states_microvolt_per_K": {"300 K": [-325, -136, -24, null], "600 K": [-402, -208, -50, null], "900 K": [-451, -255, -79, 45]}, "seebeck_coefficient_by_axis_microvolt_per_K": {"a": {"300 K": [-367, -177, -50, null], "600 K": [-454, -260, -103, null], "900 K": [-525, -330, -170, -129]}, "c": {"300 K": [-362, -174, -53, null], "600 K": [-453, -260, -98, null], "900 K": [-510, -314, -139, -50]}}, "conductivity_over_relaxation_time_1e18_per_ohm_m_s": {"300 K": [0.075, 0.75, 6.8, null], "600 K": [0.072, 0.72, 6.4, null], "900 K": [0.066, 0.65, 5.8, 32]}, "conductivity_over_relaxation_time_by_axis_1e18_per_ohm_m_s": {"a": {"300 K": [0.059, 0.6, 5.3, null], "600 K": [0.057, 0.57, 5.1, null], "900 K": [0.053, 0.52, 4.7, 34]}, "c": {"300 K": [0.11, 1.1, 9.7, null], "600 K": [0.1, 1.0, 9.2, null], "900 K": [0.092, 0.9, 7.9, 27]}}, "fermi_level_above_the_conduction_band_bottom_eV": {"300 K": [-0.05, 0.03, 0.2, null], "600 K": [-0.15, -0.02, 0.18, null], "900 K": [-0.27, -0.09, 0.14, 0.47]}, "conductivity_mass_in_electron_masses": {"300 K": [0.37, 0.37, 0.41, null], "600 K": [0.39, 0.39, 0.44, null], "900 K": [0.43, 0.43, 0.49, 0.89]}, "seebeck_mass_in_electron_masses": {"300 K": [0.36, 0.36, 0.37, null], "600 K": [0.37, 0.37, 0.39, null], "900 K": [0.4, 0.41, 0.46, 1.3]}, "highest_power_factor_over_relaxation_time_1e10_W_per_m_K2_s": {"300 K": 6.0, "600 K": 20, "900 K": 36}, "doping_at_that_power_factor_per_cm3": {"300 K": 8e+20, "600 K": 1e+21, "900 K": 1e+21}, "seebeck_coefficient_at_that_power_factor_microvolt_per_K": {"300 K": -46, "600 K": -79, "900 K": -106}, "with_a_coefficient_of_at_least_100_microvolt_per_K": {"highest_power_factor_over_relaxation_time_1e10_W_per_m_K2_s": {"300 K": 2.4, "600 K": 6.8}, "doping_at_that_power_factor_per_cm3": {"300 K": 2e+19, "600 K": 6e+19}, "seebeck_coefficient_at_that_power_factor_microvolt_per_K": {"300 K": -130, "600 K": -133}}, "gap_of_these_bands_eV": 3.2}, "ground_state": {"method": "r²SCAN", "program": "dft", "energy_above_hull_meV_per_atom": 21, "magnetic_order": "none"}, "notes_on_the_results": {"notes": ["HSE06's levels were calculated at every k-point. A rough fit to them, from r²SCAN's bands, served only to choose the first of those k-points.", "The bands have a gap of 3.20 eV, against a gap of 2.63 eV in r²SCAN with spin–orbit coupling.", "Within 0.3 eV of their bottom, the conduction bands have minima at Z (one valley). Valleys with a barrier of under 15 meV between them count as one. Where two bands cross, the interpolation can make the crossing look like a valley.", "The sums count the calculated bands' states within 1.2 eV of the band edges, with BoltzTraP2's limit on the Fermi function's argument (fd._FD_XMAX) set to 60. For the second set, our script finds the mean squared velocity at each energy in bins of 0.005 meV, on up to eight randomly shifted k-meshes.", "BoltzTraP2 interpolated the bands from 130 k-points that symmetry leaves distinct, and misses further points near the edges by about 2 meV. As a check, the sums were repeated with those further points in the interpolation, with other random shifts. That changes the given tables of Seebeck coefficients and conductivities by 4% or less, with a coefficient's size taken as at least 86 μV/K and at most 500.", "A null Seebeck coefficient at one doping is where the Fermi level would lie over 0.5 eV beyond the gap, which wasn't calculated.", "The highest power factor is sought among the dopings of 10¹⁷ to 10²¹ per cm³ that give the coefficient the carriers' own sign, and leave the Fermi level within 0.5 eV of the gap. At 300, 600 and 900 K it is still rising at one of those limits. At 300 and 600 K its coefficient is under 100 μV/K in size, so the carriers' own conduction of heat would leave a poor thermoelectric."]}, "run_times": {"this_property": ["r²SCAN+SOC single point with band energies, 4 runs (10 atoms, 72 k-points): from 14 s (bands at 42 k-points) to 26 s (bands at 98 k-points) on 16 vCPUs (AMD EPYC), summing to 77 s.", "r²SCAN+SOC single point with band energies, 2 runs (10 atoms, 72 k-points): 19 s (bands at 4 k-points) and 28 s (bands at 9 k-points) on 4 vCPUs (AMD EPYC).", "Gaussian-process model of a hybrid's correction to the bands, 5 runs: 2 to 3 s each on 4 vCPUs (AMD EPYC), summing to 11 s.", "HSE06+SOC single point with band energies, 6 runs (10 atoms, 36 k-points, light settings): from 1.9 min (bands at 16 k-points) to 24 min (bands at 115 k-points) on 16 vCPUs, summing to 53 min.", "BoltzTraP2, band interpolation and Boltzmann transport, 2 runs (10 atoms, 12 bands): 25 s (130 irreducible k-points) and 28 s (170 irreducible k-points) on 4 vCPUs (Intel Xeon).", "BoltzTraP2, band interpolation and search for valleys (10 atoms, 12 bands, 130 irreducible k-points): 4 s on 4 vCPUs (Intel Xeon).", "Together these used 15 vCPU-hours."]}}